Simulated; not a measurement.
{"formula": "Sr2NiZrO6", "space_group": "Fm-3m", "property": "band gap", "method": {"name": "HSE06, without phonons or spin–orbit coupling, but for the values that name the coupling", "program": "dft", "known_error": "In our tests on eight compounds of Cr, Fe, Co or Ni without moments, HSE06's gap was always wider than the measured one, by 0.5 to 2.3 eV, about as much as it lay above plain r²SCAN's."}, "notes": ["If this gap lies between the filled and the empty d levels of Ni, HSE06 may overstate it, since in pyrite it sets such levels over 1 eV farther apart than GW does (Zhang and Jiang, 2021, Front. Chem. 9, 747972)."], "values": {"band_gap_eV": 2.25, "gap_type": "direct", "valence_top_at": "Γ", "conduction_bottom_at": "Γ", "least_direct_gap_eV": 2.25, "band_gap_with_spin_orbit_eV": 2.24}, "structure": {"cell": {"a": 7.844}, "sites": [["Sr", "8c", 0.25, 0.25, 0.25], ["Ni", "4a", 0, 0, 0], ["Zr", "4b", 0.5, 0.5, 0.5], ["O", "24e", 0.2379, 0, 0]], "relaxed_in": "r²SCAN+U (U = 2.4 eV on Ni)", "starting_structure": "a calculated one from the Alexandria database"}, "ground_state": {"method": "r²SCAN+U", "program": "dft", "energy_above_hull_meV_per_atom": 53, "band_gap_eV": 1.09, "magnetic_order": "none"}, "notes_on_the_results": {"notes": ["The conduction bands are as low at X, to within 0.01 eV.", "The gap with spin–orbit coupling is HSE06's, less the 0.01 eV that the coupling takes from the gap in r²SCAN on this structure."]}, "run_times": {"this_property": ["HSE06 single point with band energies (10 atoms, 5×5×5 k-mesh, bands at 2 k-points): 13 s on 16 vCPUs (AMD EPYC).", "r²SCAN single point, 2 runs (10 atoms): 5 s (4×4×4 k-mesh) and 7 s (7×7×7 k-mesh) on 4 vCPUs (AMD EPYC).", "r²SCAN single point with band energies, 2 runs (10 atoms, 4×4×4 k-mesh): 6 s (bands at 6 k-points) and 7 s (bands at 33 k-points) on 4 vCPUs (AMD EPYC).", "r²SCAN+SOC single point with band energies (10 atoms, 4×4×4 k-mesh, with a search for the band edges over many further k-points): 6 s on 16 vCPUs (AMD EPYC).", "Together these used 6.7 vCPU-minutes.", "Of these, the runs added for a hybrid functional (methods run: HSE06) used 3.5 vCPU-minutes.", "Of these, the runs added for a study of the band edges with spin–orbit coupling (methods run: r²SCAN, r²SCAN+SOC) used 3.3 vCPU-minutes.", "A calculation may also rest on runs that weren't added for it."]}}